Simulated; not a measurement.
{"formula": "Rb2NpF8", "space_group": "I4/mmm", "property": "magnetic ground state among collinear orders", "method": {"name": "r²SCAN+U (U = 1 eV on Np)", "program": "dft", "known_error": "Our tests don't give its error for the magnetic order of a compound of Np or Pu, and it can choose the wrong order, or give one to a crystal that really has none."}, "notes": ["The moments are spins alone, and a site's is that within a sphere whose radius is about 0.4 of its atom's shortest bond.", "The values with spin–orbit coupling rest on a further run, with no atom moved and the spins started along c. All the others leave it out. A small change in an actinide's spin doesn't show that the coupling matters little.", "The moments on neptunium are the spins alone, without the orbital moment, which opposes the spin and is usually as large or larger. The real moments on neptunium, and their order, may be quite different, or they may vanish.", "With spin–orbit coupling a gap in r²SCAN+U is usually too narrow, so it needn't be nearer the real one than the gap without."], "caution": "Some of these results are doubtful; see the notes after them.", "structure": {"cell": {"a": 6.646, "c": 10.94}, "sites": [["Rb", "4d", 0, 0.5, 0.25], ["Np", "2a", 0, 0, 0], ["F", "16m", 0.184, 0.184, 0.1115]], "relaxed_in": "r²SCAN+U (U = 1 eV on Np)", "starting_structure": "a calculated one, made by putting other elements into a structure from the Materials Project or the Crystallography Open Database and relaxing it with the learned potential PET-OMat"}, "values": {"magnetic_order": "ferromagnetic", "kind_of_order_is_decided_in_this_method": false, "net_moment_μB_per_formula_unit": 1.0, "magnetisation_T": 0.048, "site_moments_μB": {"Np": 0.96}, "with_spin_orbit": {"sizes_of_spin_moments_μB": {"Np": 0.86}, "net_spin_moment_μB_per_formula_unit": 0.9}, "without_it_on_the_same_k_points": {"sizes_of_spin_moments_μB": {"Np": 0.96}, "net_spin_moment_μB_per_formula_unit": 1.0}, "list_of_orders": [{"order": "spins opposed in none of the Np–Np pairs at 6.65 Å and all at 7.21 Å", "energy_meV_per_magnetic_atom": -0.2}, {"order": "spins opposed in all of the Np–Np pairs at 6.65 Å and half at 7.21 Å", "energy_meV_per_magnetic_atom": -0.1}, {"order": "parallel spins", "energy_meV_per_magnetic_atom": 0}, {"order": "spins opposed in half of the Np–Np pairs at 6.65 Å and half at 7.21 Å", "energy_meV_per_magnetic_atom": 0.0}]}, "ground_state": {"method": "r²SCAN+U", "program": "dft", "energy_above_hull_meV_per_atom": 0}, "notes_on_the_results": {"notes": ["By their coarse meshes of k-points, the list's energies can be several meV off.", "The lowest orders that were compared lie within 1 meV per magnetic atom of each other, so in this method the crystal would order only below about 10 K, if at all, unless other pairs of spins couple more strongly.", "The magnetic order is undecided, since the lowest states are too close to rank with confidence. One of them has opposed spins and no net moment, and the values are for another.", "This is the lowest state found from five collinear starts. The list's distances and energies, per Np, are from rougher runs with fewer k-points, on the structure relaxed from parallel spins. With the full k-points, and relaxed only where that promised a gain, the best other state lies within 0.1 meV per Np of it. The gap depends on the order: in r²SCAN+U and on the same k-points, another state, with opposed spins and no net moment, has a gap that is 0.09 eV wider. The list leaves out the state without moments, which lies at +852.", "The electrons with a U may settle in several states, and this is the lowest that a search found in this cell."]}}